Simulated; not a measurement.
{"formula": "ZrGeO4", "space_group": "I4_1/a", "property": "relaxed structure and ground state", "method": {"name": "rVV10", "program": "VASP 6.6.1", "in_general": "The crystal is relaxed with density functional theory in VASP, a plane-wave PAW code, using rVV10, a nonlocal van der Waals functional, with spin. DFT starts from a learned potential's guess (PET-MAD or PET-OMat) where that lies near the starting structure, and from the starting structure too where the guess goes far. A few collinear magnetic orders are tried wherever a moment survives, and the relaxation keeps the starting symmetry unless such an order lowers it. All this is at 0 K, for perfectly ordered crystals, without zero-point energy, spin–orbit coupling or a Hubbard U. VASP gives the energies, forces and stresses, and our own optimiser moves the atoms and the cell, with the stress corrected for the finite cutoff."}, "values": {"volume_Å3_per_atom": 10.92, "density_g_per_cm3": 5.78, "formation_energy_eV_per_atom": -2.711, "band_gap_eV": 3.61, "least_direct_gap_eV": 3.72, "magnetic_order": "none"}, "structure": {"origin_choice": 2, "cell": {"a": 4.94, "c": 10.735}, "sites": [["Zr", "4a", 0, 0.25, 0.125], ["Ge", "4b", 0, 0.25, 0.625], ["O", "16f", 0.1742, 0.018, 0.293]], "relaxed_in": "rVV10", "starting_structure": "a measured one from the Crystallography Open Database", "before_relaxation": {"space_group": "I4_1/a", "origin_choice": 2, "cell": {"a": 4.866, "c": 10.55}, "sites": [["Zr", "4a", 0, 0.25, 0.125], ["Ge", "4b", 0, 0.25, 0.625], ["O", "16f", 0.1726, 0.0164, 0.2928]]}}, "measured": ["Measured at an unlisted temperature: a = 4.866 Å and c = 10.550 Å (Ennaciri et al., Materials Research Bulletin 19, 793, 1984; COD 1542115). The relaxed volume is 4.9% larger. In the measured cell, the relaxed fractional coordinates put every atom within 0.02 Å of its measured place."], "notes_on_the_results": {"notes": ["Relaxed ZrGeO₄: space group I4_1/a, 12 atoms in the primitive cell, 10.92 Å³ per atom, 5.78 g/cm³", "Neighbours: Zr has 8 O (4 at 2.16 and 4 at 2.30 Å) [ZrO₈ triangular dodecahedron]. Ge has 4 O at 1.81 Å [GeO₄ tetrahedron, angles 104 to 122°]. O has 1 Ge at 1.81 Å and 2 Zr at 2.16 and 2.30 Å. The shortest Zr–Ge distance is 3.49 Å, Zr–Zr 3.65 Å and Ge–Ge 3.65 Å.", "Formation energy: −2.711 eV per atom, from hcp Zr (space group P6_3/mmc), Ge (space group Fd-3m) and O₂ molecules.", "Magnetism: no moments survive from a start with parallel spins.", "Band gap (rVV10): 3.61 eV, indirect, from Γ to a point near k = (0.57, 0.12, 0.02). The least direct gap is 3.72 eV, at a point near k = (0.59, 0.11, 0.01). Here k is in the reciprocal axes of the conventional cell."]}, "run_times": {"this_calculation": ["VASP, rVV10 single point, 2 runs (12 atoms): 53 s (32 k-points, spin-polarised, light settings) and 70 s (144 k-points) on 16 vCPUs.", "The learned potential PET-OMat, finite-difference Hessian to precondition DFT's relaxation (12 atoms): 16 s on 4 vCPUs (AMD EPYC).", "VASP, rVV10 relaxation (12 atoms, 32 k-points, 4 steps): 99 s on 16 vCPUs (Intel Xeon).", "VASP, rVV10 single point with band energies (12 atoms, 75 k-points, bands at 130 k-points): 90 s on 16 vCPUs (AMD EPYC).", "Together these used 84 vCPU-minutes."]}}